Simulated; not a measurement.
{"formula": "NaTlAl2Cl8", "space_group": "R-3", "property": "band gap", "method": {"name": "HSE06, without phonons or spin–orbit coupling, but for the values that name the coupling", "program": "dft", "known_error": "In our tests on ten halides of Tl or Pb, HSE06 without spin–orbit coupling missed the measured gap by 0.3 eV on average, either way."}, "notes": ["HSE06's band edges were sought on its k-mesh, at points where the ground state's bands lie at or near their edges, and where its own levels pointed to a narrower gap. So a place that symmetry doesn't fix is usually taken from those bands, and is only rough.", "The change that spin–orbit coupling makes to the gap is from HSE06 made self-consistent with it.", "In our tests on five halides of Tl or Pb, HSE06's gap with the coupling was 0.4 to 1.0 eV narrower than the measured one.", "Coordinates of k are in the reciprocal axes of the conventional cell."], "values": {"band_gap_eV": 6.63, "gap_type": "direct", "valence_top_at": "near k = (0.32, −0.3, 0.01)", "conduction_bottom_at": "near k = (0.32, −0.3, 0.01)", "least_direct_gap_eV": 6.63, "band_gap_with_spin_orbit_eV": 6.02, "least_direct_gap_with_spin_orbit_eV": 6.02}, "structure": {"cell": {"a": 6.322, "c": 26.909}, "sites": [["Na", "3a", 0, 0, 0], ["Tl", "3b", 0, 0, 0.5], ["Al", "6c", 0, 0, 0.2474], ["Cl", "6c", 0, 0, 0.1679], ["Cl", "18f", -0.0004, 0.3571, 0.9391]], "relaxed_in": "r²SCAN+rVV10", "starting_structure": "a calculated one from the Alexandria database"}, "ground_state": {"method": "r²SCAN+rVV10", "program": "dft", "energy_above_hull_meV_per_atom": 0, "band_gap_eV": 5.8, "band_gap_with_spin_orbit_eV": 5.15, "magnetic_order": "none"}, "notes_on_the_results": {"notes": ["The valence bands are as high at the zone-boundary point k = (0, 0.5, 1), to within 0.01 eV.", "The conduction bands are as low at a point near k = (0.06, 0.28, 0.28), to within 0.01 eV."]}, "run_times": {"this_property": ["HSE06 single point with band energies, 2 runs (12 atoms): 13 s (16 k-points, bands at 3 k-points) and 20 s (25 k-points, bands at 5 k-points) on 16 vCPUs (Intel Xeon).", "HSE06+SOC single point with band energies (12 atoms, 16 k-points, bands at 3 k-points): 4.5 min on 16 vCPUs (Intel Xeon).", "Together these used 81 vCPU-minutes."]}}